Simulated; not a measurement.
{"formula": "Tl4NpSe4", "space_group": "C2/m", "property": "Bader charges", "method": {"name": "r²SCAN+rVV10, with Bader's analysis of the density", "program": "our DFT code", "known_error": "In our tests on over 100 crystals, our DFT code's and VASP's mean charges of an element differed by 0.01 e in the median, and by about 0.3 e at most, in perchlorates, where our DFT code's match a calculation with all the electrons."}, "notes": ["Sites are numbered by element in the order of the structure's list, and are given only where an element's atoms differ by 0.05 e or more.", "A Bader charge is not an oxidation state: in a salt it's usually smaller, and in an alloy it also counts how the atoms share the space.", "Our own script averages the atoms' charges, and gives any maximum of the density on a bond between two like atoms of a non-metal or metalloid to those atoms.", "The values leave out spin–orbit coupling.", "The remaining notes are on the crystal's structure and ground state.", "A partly filled 5f shell has several states in r²SCAN, and a calculation can end in one that is up to 0.1 eV per atom above the lowest, with another gap and another ranking of the magnetic orders.", "The ground state's moments on neptunium are the spins alone, without the orbital moments that spin–orbit coupling brings. The real moments on neptunium, and their order, may be quite different, or they may vanish.", "r²SCAN puts the filled 5f levels of neptunium too high and the empty ones too low, so the real gap may be much wider than r²SCAN's.", "r²SCAN+rVV10 can choose the wrong magnetic order, or give one to a crystal that really has none."], "caution": "The crystal's structure or ground state is in some doubt; see the notes after the results.", "values": {"mean_charges_e": {"Tl": 0.49, "Np": 1.89, "Se": -0.96}, "charges_of_unlike_sites_e": {"Se1": -0.93, "Se2": -0.99}, "mean_basin_volumes_Å3": {"Tl": 31.2, "Np": 20.6, "Se": 31.6}}, "structure": {"cell": {"a": 14.126, "b": 4.237, "c": 10.598, "beta": 121.11}, "sites": [["Tl", "4i", 0.1875, 0, 0.7579], ["Tl", "4i", 0.4213, 0, 0.5999], ["Np", "2a", 0, 0, 0], ["Se", "4i", 0.1715, 0, 0.2947], ["Se", "4i", 0.3921, 0, 0.0591]], "relaxed_in": "r²SCAN+rVV10", "starting_structure": "a calculated one from the Alexandria database"}, "ground_state": {"method": "r²SCAN+rVV10", "program": "our DFT code", "energy_above_hull_meV_per_atom": 0, "magnetic_order": "ferromagnetic", "kind_of_order_is_decided_in_this_method": false}, "notes_on_the_results": {"notes": ["The remaining notes are on the crystal's structure and ground state.", "The magnetic order is undecided, since the lowest states are too close to rank with confidence.", "The gap depends on the order: in r²SCAN+rVV10 and on the same k-points, another state, with opposed spins and no net moment, has a gap that is 0.08 eV wider."]}, "run_times": {"this_property": ["Our DFT code, r²SCAN+rVV10 single point with Bader charges (9 atoms, 160 k-points, spin-polarised): 1.7 min on 16 vCPUs (Intel Xeon)."]}}